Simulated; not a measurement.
{"formula": "Mo3Ga", "space_group": "Pm-3n", "property": "relaxed structure and ground state", "method": {"name": "BLYP", "program": "dft", "in_general": "The crystal is relaxed with density functional theory in a plane-wave PAW code, using BLYP, a GGA functional, with spin. DFT starts from a learned potential's guess (PET-MAD or PET-OMat) where that lies near the starting structure, and from the starting structure too where the guess goes far. A few collinear magnetic orders are tried wherever a moment survives, and the relaxation keeps the starting symmetry unless such an order lowers it. All this is at 0 K, for perfectly ordered crystals, without zero-point energy, spin–orbit coupling, a Hubbard U or long-range dispersion forces."}, "structure": {"cell": {"a": 5.032}, "sites": [["Mo", "6c", 0.25, 0, 0.5], ["Ga", "2a", 0, 0, 0]], "relaxed_in": "BLYP", "starting_structure": "a measured one from the Crystallography Open Database", "before_relaxation": {"space_group": "Pm-3n", "cell": {"a": 4.945}, "sites": [["Mo", "6c", 0.25, 0, 0.5], ["Ga", "2a", 0, 0, 0]]}}, "values": {"volume_Å3_per_atom": 15.93, "density_g_per_cm3": 9.32, "formation_energy_eV_per_atom": -0.075, "band_gap_eV": 0.0, "magnetic_order": "none"}, "measured": ["Measured at 300 K: a = 4.945 Å (Routledge et al., Chemistry of Materials, 2021; COD 4003990). The relaxed volume is 5.4% larger."], "notes_on_the_results": {"notes": ["Relaxed Mo₃Ga: space group Pm-3n, 8 atoms in the primitive cell, 15.93 Å³ per atom, 9.32 g/cm³", "Neighbours: Mo has 10 Mo (2 at 2.52 and 8 at 3.08 Å) and 4 Ga at 2.81 Å. Ga has 12 Mo at 2.81 Å [icosahedron].", "Formation energy: −0.075 eV per atom, from bcc Mo (space group Im-3m) and α-Ga (space group Cmce).", "Magnetism: no moments. No lower state came from starting with parallel spins.", "Band gap (BLYP): none, so it is a metal. The density of states at the Fermi level, averaged over about 0.1 eV, is 0.53 per eV per atom."]}, "run_times": {"this_calculation": ["BLYP single point, 5 runs (8 atoms): from 3 s (256 k-points, spin-polarised, light settings) to 5 s (686 k-points) on 4 vCPUs (AMD EPYC), summing to 21 s.", "BLYP relaxation (8 atoms, 500 k-points, 5 steps): 6 s on 4 vCPUs (AMD EPYC).", "BLYP single point with band energies (8 atoms, 500 k-points, bands at 78 k-points): 6 s on 4 vCPUs (AMD EPYC).", "Together these used 2.2 vCPU-minutes."]}}